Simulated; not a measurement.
{"series": "Substitutes for Ge, and its vacancy, at the 30° Shockley partial in Ge", "what_changes": "the defect", "about": "These values are gathered from the members' own records, and the series may have further members that aren't given here. A pair of members is compared in the methods that have both. The methods disagree on it if two put it in opposite orders, each by more than any stated margin, and it's otherwise too close to tell if one is within that margin. Signs are counted likewise. A percentage is null where the mean size is within the margin. Agreement between methods doesn't show that they're right.", "quantities": [{"quantity": "the binding energy at the best place found, with the Fermi level at mid-gap unless a note says otherwise, in eV (positive for attraction)", "methods_and_checks": ["Plane-wave PAW DFT, on periodic arrays of dislocations 1 to 4 nm apart. r²SCAN relaxed the structures, and the other methods are single points. This kind of calculation missed its small check against measurements. In Si, r²SCAN binds neutral O 44% and neutral B 90% more strongly than measured, and neutral Au 53% more weakly, though measurements average over sites. A weaker check of sites, mostly against images of nitride alloys, passed with 9 of 10: in eight cases in GaN, AlN and diamond (four from one experiment) r²SCAN puts the solute on the observed side of the core, as its size alone would, and in GaN it picks the dislocation that gathers more Al, but not the one that gathers more Mg. Binding energies in other hosts, and the charge levels, are unchecked."], "members": [{"member": "vacancy", "note": "Its charge is −1 at the core and −2 in the perfect crystal. Its record lists doubts.", "r²SCAN": 1.25, "HSE06": 1.33, "dielectric-dependent r²SCAN hybrid": 1.33}, {"member": "B", "note": "Its charge is −1 at the core and −1 in the perfect crystal. Its record lists doubts.", "r²SCAN": 0.24, "HSE06": 0.25, "dielectric-dependent r²SCAN hybrid": 0.25}, {"member": "C", "note": "Its record lists doubts.", "r²SCAN": 0.57, "HSE06": 0.6, "dielectric-dependent r²SCAN hybrid": 0.58}, {"member": "N", "note": "Its charge is −1 at the core and −1 in the perfect crystal. Its record lists doubts.", "r²SCAN": 1.18, "HSE06": 1.23, "dielectric-dependent r²SCAN hybrid": 1.2}, {"member": "Al", "note": "Its charge is −1 at the core and −1 in the perfect crystal. Its record lists doubts.", "r²SCAN": 0.22, "HSE06": 0.24, "dielectric-dependent r²SCAN hybrid": 0.23}, {"member": "Si", "note": "Its record lists doubts.", "r²SCAN": 0.05, "HSE06": 0.06, "dielectric-dependent r²SCAN hybrid": 0.06}, {"member": "P", "note": "Its charge is +1 at the core and +1 in the perfect crystal. Its record lists doubts.", "r²SCAN": 0.28, "HSE06": 0.3, "dielectric-dependent r²SCAN hybrid": 0.29}, {"member": "S", "note": "Its charge is 0 at the core and +1 in the perfect crystal. Its record lists doubts.", "r²SCAN": 1.16, "HSE06": 1.23, "dielectric-dependent r²SCAN hybrid": 1.2}, {"member": "Ti", "note": "Its charge is 0 at the core and −1 in the perfect crystal. Its record lists doubts.", "r²SCAN": 1.03, "HSE06": 0.87, "dielectric-dependent r²SCAN hybrid": 0.93}, {"member": "Cr", "note": "Its charge is −1 at the core and −1 in the perfect crystal. Its record lists doubts.", "r²SCAN": 0.79, "HSE06": 0.89, "dielectric-dependent r²SCAN hybrid": 0.82}, {"member": "Mn", "note": "Its charge is −1 at the core and −2 in the perfect crystal. Its record lists doubts.", "r²SCAN": 1.03, "HSE06": 0.96, "dielectric-dependent r²SCAN hybrid": 1.01}, {"member": "Fe", "note": "Its charge is −1 at the core and −1 in the perfect crystal. Its record lists doubts.", "r²SCAN": 0.62, "HSE06": 0.76, "dielectric-dependent r²SCAN hybrid": 0.62}, {"member": "Co", "note": "Its charge is −1 at the core and −2 in the perfect crystal. Its record lists doubts.", "r²SCAN": 0.66, "HSE06": 0.68, "dielectric-dependent r²SCAN hybrid": 0.66}, {"member": "Ni", "note": "Its charge is −2 at the core and −1 in the perfect crystal. Its record lists doubts.", "r²SCAN": 0.72, "HSE06": 0.92, "dielectric-dependent r²SCAN hybrid": 0.75}, {"member": "Cu", "note": "Its charge is −1 at the core and −2 in the perfect crystal. Its record lists doubts.", "r²SCAN": 1.07, "HSE06": 1.18, "dielectric-dependent r²SCAN hybrid": 1.1}, {"member": "Zn", "note": "Its charge is −2 at the core and −2 in the perfect crystal. Its record lists doubts.", "r²SCAN": 0.35, "HSE06": 0.41, "dielectric-dependent r²SCAN hybrid": 0.37}, {"member": "Ga", "note": "Its charge is −1 at the core and −1 in the perfect crystal. Its record lists doubts.", "r²SCAN": 0.16, "HSE06": 0.19, "dielectric-dependent r²SCAN hybrid": 0.17}, {"member": "As", "note": "Its charge is +1 at the core and +1 in the perfect crystal. Its record lists doubts.", "r²SCAN": 0.17, "HSE06": 0.18, "dielectric-dependent r²SCAN hybrid": 0.17}, {"member": "Se", "note": "Its charge is 0 at the core and +1 in the perfect crystal. Its record lists doubts.", "r²SCAN": 0.92, "HSE06": 0.98, "dielectric-dependent r²SCAN hybrid": 0.95}, {"member": "Pd", "note": "Its charge is −1 at the core and 0 in the perfect crystal. Its record lists doubts.", "r²SCAN": 1.01, "HSE06": 1.22, "dielectric-dependent r²SCAN hybrid": 1.1}, {"member": "Ag", "note": "Its charge is −1 at the core and −1 in the perfect crystal. Its record lists doubts.", "r²SCAN": 1.3, "HSE06": 1.45, "dielectric-dependent r²SCAN hybrid": 1.36}, {"member": "In", "note": "Its charge is −1 at the core and −1 in the perfect crystal. Its record lists doubts.", "r²SCAN": 0.42, "HSE06": 0.43, "dielectric-dependent r²SCAN hybrid": 0.43}, {"member": "Sn", "note": "Its record lists doubts.", "r²SCAN": 0.24, "HSE06": 0.24, "dielectric-dependent r²SCAN hybrid": 0.25}, {"member": "Sb", "note": "Its charge is +1 at the core and +1 in the perfect crystal. Its record lists doubts.", "r²SCAN": 0.19, "HSE06": 0.17, "dielectric-dependent r²SCAN hybrid": 0.19}, {"member": "Te", "note": "Its charge is 0 at the core and +2 in the perfect crystal. Its record lists doubts.", "r²SCAN": 0.74, "HSE06": 0.76, "dielectric-dependent r²SCAN hybrid": 0.75}, {"member": "Hf", "note": "Its record lists doubts.", "r²SCAN": 1.05, "HSE06": 1.11, "dielectric-dependent r²SCAN hybrid": 1.02}, {"member": "W", "note": "Its record lists doubts.", "r²SCAN": 0.26, "HSE06": 0.28, "dielectric-dependent r²SCAN hybrid": 0.26}, {"member": "Pt", "note": "Its charge is −1 at the core and 0 in the perfect crystal. Its record lists doubts.", "r²SCAN": 0.92, "HSE06": 1.11, "dielectric-dependent r²SCAN hybrid": 1.0}, {"member": "Au", "note": "Its charge is −1 at the core and −1 in the perfect crystal. Its record lists doubts.", "r²SCAN": 1.32, "HSE06": 1.45, "dielectric-dependent r²SCAN hybrid": 1.38}, {"member": "Pb", "note": "Its record lists doubts.", "r²SCAN": 0.34, "HSE06": 0.33, "dielectric-dependent r²SCAN hybrid": 0.35}, {"member": "Bi", "note": "Its charge is +1 at the core and +1 in the perfect crystal. Its record lists doubts.", "r²SCAN": 0.29, "HSE06": 0.26, "dielectric-dependent r²SCAN hybrid": 0.29}], "agreement": {"margin": 0.03, "all methods": {"on_each_member's_sign": {"agree": 31, "disagree": 0}, "on_each_pair's_order": {"agree": 421, "disagree": 7, "too_close_to_tell": 37}}, "HSE06 against r²SCAN": {"on_each_member's_sign": {"agree": 31, "disagree": 0}, "on_each_pair's_order": {"agree": 423, "disagree": 7, "too_close_to_tell": 35}, "mean_difference": 0.049, "mean_absolute_difference_as_percent_of_the_mean_size": 10.2, "mean_absolute_difference_in_changes_between_members_as_percent_of_their_mean_size": 18.5}, "dielectric-dependent r²SCAN hybrid against r²SCAN": {"on_each_member's_sign": {"agree": 31, "disagree": 0}, "on_each_pair's_order": {"agree": 434, "disagree": 2, "too_close_to_tell": 29}, "mean_difference": 0.0168, "mean_absolute_difference_as_percent_of_the_mean_size": 4.0, "mean_absolute_difference_in_changes_between_members_as_percent_of_their_mean_size": 7.7}}}]}